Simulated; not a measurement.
{"material": "Au on AlN(000-1)", "family": "contacts to nitride semiconductors", "design": {"semiconductor": "AlN", "face": "(000-1)", "contact": "Au"}, "name": "Au on AlN(000-1)", "semiconductor": "AlN", "semiconductor_face": "(000-1)", "contact": "Au", "contact_structure": "fcc", "contact_space_group": "Fm-3m", "spin": "none, so any magnetic order is left out", "terminating_element": null, "segregated_element": null, "method": "Periodic cells of alternating semiconductor and contact, each with two interfaces and its own orientation of the contact, which takes the strain. The learned potential PET-MAD chose each cell's endings and arrangement. Our DFT code then relaxed all but the semiconductor's middle in r²SCAN (PAW, 480 eV). A barrier joins r²SCAN's Fermi level to the bulk's HSE06 band edges through the electrostatic potential in that middle, with spin–orbit coupling in the valence edge. It is the named face's, and the interface energy is the mean of that face's and the opposite one's. The interface energy is against the bulk semiconductor and the strained contact, whose strain energy is the learned potential's, at the chemical potentials given, which are in the middle of any range that is left free, and against the pure element for any added atoms. That with no reservoir has each cell at the potentials that favour it least, of those that the two crystals allow. A relaxation has settled once its forces are under 0.12 eV/Å and the next step promises under 0.03 eV, or once they are under 0.35 eV/Å and two steps have gained under 0.03 eV.", "check_against_measurements": {"summary": "This method failed its comparison with measurements on such contacts. Against published electron barriers of 13 contacts on GaN and AlN, it was 1.16 eV off (root mean square), though studies of n-type and p-type layers differ by more than that among themselves. Within one study, the difference between two contacts was 1.00 eV off, which is worse than the 0.42 eV of predicting none. AlGaN₂, BN, most compounds and interface energies are unchecked. That comparison came before the search was made to favour stoichiometric faces, and a rerun of most of its cases was still worse than predicting none. The calculated gaps of GaN and AlN are 3.15 and 5.61 eV, against a measured 3.43 (Liu et al., MRS Proceedings) and 6.02 (Physical Review B 82, 075208, 2010). So these values are this method's, and aren't known to be a real contact's.", "properties": {}}, "notes": ["on this polar face the barrier is rough, as the potential's slope in the semiconductor's middle is followed in a straight line to the face", "every interface is clean and at 0 K; the search lets the outer 3 to 4 Å of each crystal mix, which for a reactive metal can take up most or all of the contact, as that may be only 11 Å thick", "the search is short and can miss the lowest arrangement, and the barriers have no image lowering or band bending", "the k-mesh is shifted to leave out the zone's centre, so states at a band's very edge aren't sampled; a negative barrier means that the Fermi level lies in the band, and its size is rough", "VASP supplied the band edges' small steps from the k-mesh to the true extrema, and the spin–orbit shift", "in choosing the cells, any more or less N than a stoichiometric face has was priced at whichever end of the semiconductor's range of chemical potentials favours it least", "the search could add or remove outer atoms, so the element that meets the contact needn't be the one that usually ends this face"], "caution": "Some of these results are doubtful; see the notes after them.", "electron_barrier_eV": 4.64, "hole_barrier_eV": 0.97, "hse06_band_gap_eV": 5.61, "interface_energy_J_per_m2": 1.77, "interface_energy_with_no_reservoir_J_per_m2": 1.77, "values_are": "means over the cells", "cells_without_a_result": 0, "barrier_standard_error_eV": 0.14, "barrier_standard_error_is": "from the 0.27 eV by which such a contact's cells usually scatter", "chemical_potentials_against_the_elements_eV": {"Al": -1.63, "N": -1.63, "Au": 0.0}, "cells": [{"contact_face": "(111)", "contact_strains_percent": [6.5, 6.5], "area_angstrom2": 58.5, "formula": "Al63Au44N63", "electron_barrier_eV": 4.65, "hole_barrier_eV": 0.95, "interface_energy_J_per_m2": 1.79, "rough_electron_barrier_at_the_opposite_face_eV": 2.5, "k_mesh": [4, 4, 1], "largest_force_eV_per_angstrom": 0.109, "relaxation_settled": true, "thickest_mixed_layer_angstrom": 0.0, "contact_atoms": 44, "contact_atoms_over_3.6_angstrom_from_the_semiconductors": 29, "structure_from_the_learned_potential": {"lattice_angstrom": [[6.212, 5.38, 0.0], [-7.765, 2.69, 0.0], [-0.862, 0.271, 36.683]], "species": ["Au", "Au", "Au", "Au", "Au", "Au", "Au", "Au", "Au", "Au", "Au", "Au", "Au", "Au", "Au", "Al", "Al", "Al", "Al", "Al", "Al", "Al", "N", "N", "N", "N", "N", "N", "N", "Al", "Al", "Al", "Al", "Al", "Al", "Al", "N", "N", "N", "N", "N", "N", "N", "Al", "Al", "Al", "Al", "Al", "Al", "Al", "N", "N", "N", "N", "N", "N", "N", "Al", "Al", "Al", "Al", "Al", "Al", "Al", "N", "N", "N", "N", "N", "N", "N", "Al", "Al", "Al", "Al", "Al", "Al", "Al", "N", "N", "N", "N", "N", "N", "N", "Al", "Al", "Al", "Al", "Al", "Al", "Al", "N", "N", "N", "N", "N", "N", "N", "Al", "Al", "Al", "Al", "Al", "Al", "Al", "N", "N", "N", "N", "N", "N", "N", "Al", "Al", "Al", "Al", "Al", "Al", "Al", "N", "N", "N", "N", "N", "N", "N", "Al", "Al", "Al", "Al", "Al", "Al", "Al", "N", "N", "N", "N", "N", "N", "N", "Au", "Au", "Au", "Au", "Au", "Au", "Au", "Au", "Au", "Au", "Au", "Au", "Au", "Au", "Au", "Au", "Au", "Au", "Au", "Au", "Au", "Au", "Au", "Au", "Au", "Au", "Au", "Au", "Au"], "cartesian_positions_angstrom": [[5.045, 5.194, -15.342], [-0.755, 2.891, -15.266], [-3.663, 1.377, -15.162], [-3.27, 4.374, -15.148], [-6.184, 3.612, -15.163], [-0.458, 5.966, -15.12], [2.206, 3.837, -15.114], [-1.348, 7.849, -12.801], [3.696, 5.162, -12.777], [-4.841, 2.497, -12.781], [-2.122, 2.462, -12.764], [0.612, 2.48, -12.746], [0.988, 5.179, -12.738], [-1.737, 5.143, -12.657], [-4.455, 5.168, -12.646], [-3.107, 5.362, -10.284], [1.553, 2.682, -10.276], [-0.003, 5.37, -10.286], [-1.556, 2.689, -10.249], [-7.757, 2.688, -10.245], [3.114, 5.372, -10.255], [-4.658, 2.693, -10.229], [-0.001, 3.586, -9.678], [-1.554, 6.271, -9.677], [1.556, 6.27, -9.681], [-1.547, 0.895, -9.674], [3.106, 3.582, -9.672], [-3.106, 3.585, -9.659], [-6.21, 3.59, -9.663], [0.0, 3.588, -7.748], [-1.555, 6.274, -7.746], [3.104, 3.584, -7.744], [1.55, 6.273, -7.745], [-1.553, 0.898, -7.742], [-3.105, 3.588, -7.737], [-6.214, 3.59, -7.738], [-0.002, 5.379, -7.182], [3.106, 5.379, -7.184], [-1.555, 8.068, -7.183], [-1.551, 2.69, -7.181], [-4.66, 2.688, -7.182], [-3.107, 5.381, -7.178], [1.551, 2.692, -7.178], [-4.659, 2.688, -5.264], [-3.106, 5.381, -5.263], [-1.552, 2.69, -5.264], [0.0, 5.38, -5.265], [0.0, -0.001, -5.266], [1.552, 2.691, -5.262], [3.107, 5.38, -5.266], [-6.213, 3.586, -4.691], [3.106, 3.587, -4.69], [-3.107, 3.586, -4.691], [-1.553, 6.276, -4.69], [-1.552, 0.896, -4.691], [-0.001, 3.588, -4.69], [1.553, 6.274, -4.691], [-6.212, 3.586, -2.781], [3.106, 3.586, -2.781], [-3.106, 3.586, -2.781], [-1.553, 6.276, -2.781], [-1.553, 0.897, -2.781], [0.0, 3.586, -2.781], [1.553, 6.276, -2.781], [-4.659, 2.69, -2.193], [-3.106, 5.38, -2.193], [-1.553, 2.69, -2.193], [0.0, 5.38, -2.193], [0.0, 0.0, -2.193], [1.553, 2.69, -2.193], [3.106, 5.38, -2.193], [-4.659, 2.69, -0.294], [-3.106, 5.38, -0.294], [-1.553, 2.69, -0.294], [0.0, 5.38, -0.294], [0.0, 0.0, -0.294], [1.553, 2.69, -0.294], [3.106, 5.38, -0.294], [-6.212, 3.586, 0.294], [3.106, 3.586, 0.294], [-3.106, 3.586, 0.294], [-1.553, 6.276, 0.294], [-1.553, 0.897, 0.294], [0.0, 3.586, 0.294], [1.553, 6.276, 0.294], [-6.212, 3.586, 2.193], [3.106, 3.586, 2.193], [-3.106, 3.586, 2.193], [-1.553, 6.276, 2.193], [-1.553, 0.897, 2.193], [0.0, 3.586, 2.193], [1.553, 6.276, 2.193], [-4.659, 2.69, 2.781], [-3.106, 5.38, 2.781], [-1.553, 2.69, 2.781], [0.0, 5.38, 2.781], [0.0, 0.0, 2.781], [1.553, 2.69, 2.781], [3.106, 5.38, 2.781], [-4.658, 2.69, 4.69], [-3.105, 5.379, 4.687], [-1.551, 2.69, 4.689], [0.001, 5.378, 4.688], [0.001, -0.0, 4.69], [1.554, 2.689, 4.688], [3.107, 5.379, 4.69], [-6.212, 3.586, 5.267], [3.107, 3.584, 5.266], [-3.104, 3.587, 5.265], [-1.553, 6.274, 5.265], [-1.553, 0.897, 5.265], [0.002, 3.586, 5.267], [1.552, 6.274, 5.265], [3.107, 3.585, 7.178], [-1.553, 6.273, 7.178], [0.002, 3.588, 7.179], [-3.103, 3.59, 7.178], [1.553, 6.275, 7.178], [-1.552, 0.898, 7.178], [-6.21, 3.589, 7.181], [-4.654, 2.69, 7.741], [-1.552, 8.066, 7.741], [3.106, 5.377, 7.745], [-1.551, 2.692, 7.748], [-0.0, 5.379, 7.754], [1.554, 2.693, 7.754], [-3.106, 5.381, 7.757], [-4.65, 2.687, 9.658], [-1.55, 8.061, 9.659], [3.107, 5.371, 9.665], [-1.548, 2.693, 9.671], [-0.003, 5.375, 9.679], [1.555, 2.693, 9.681], [-3.108, 5.38, 9.686], [-1.55, 0.894, 10.141], [-6.207, 3.58, 10.138], [1.555, 6.273, 10.15], [-3.103, 3.583, 10.17], [-1.555, 6.275, 10.181], [0.001, 3.584, 10.185], [3.105, 3.586, 10.189], [-1.545, 0.908, 12.285], [-6.236, 3.51, 12.28], [1.608, 6.256, 12.302], [-3.179, 3.604, 12.338], [-1.496, 6.27, 12.355], [-0.05, 3.545, 12.37], [3.109, 3.618, 12.381], [1.382, 2.294, 14.609], [4.487, 4.996, 14.713], [-4.091, 2.289, 14.708], [-0.576, 7.684, 14.718], [-1.348, 2.328, 14.676], [1.794, 4.955, 14.725], [-3.659, 4.986, 14.715], [-0.922, 4.991, 14.761], [-2.328, 4.441, 17.154], [0.251, 3.154, 17.031], [0.619, 6.119, 17.032], [-5.327, 3.628, 16.988], [3.15, 3.796, 17.02], [-2.639, 1.425, 17.023], [5.861, 4.928, 17.212], [-0.465, 4.631, 19.322], [1.923, 2.512, 19.282], [2.364, 5.476, 19.209], [-3.51, 3.068, 19.241], [-3.042, 6.162, 19.363], [-0.868, 1.558, 19.166], [-6.321, 2.199, 19.348]]}, "structure_relaxed_in_r2scan": {"lattice_angstrom": [[6.212, 5.38, 0.0], [-7.765, 2.69, 0.0], [-0.904, 0.322, 36.516]], "species": ["Au", "Au", "Au", "Au", "Au", "Au", "Au", "Au", "Au", "Au", "Au", "Au", "Au", "Au", "Au", "Al", "Al", "Al", "Al", "Al", "Al", "Al", "N", "N", "N", "N", "N", "N", "N", "Al", "Al", "Al", "Al", "Al", "Al", "Al", "N", "N", "N", "N", "N", "N", "N", "Al", "Al", "Al", "Al", "Al", "Al", "Al", "N", "N", "N", "N", "N", "N", "N", "Al", "Al", "Al", "Al", "Al", "Al", "Al", "N", "N", "N", "N", "N", "N", "N", "Al", "Al", "Al", "Al", "Al", "Al", "Al", "N", "N", "N", "N", "N", "N", "N", "Al", "Al", "Al", "Al", "Al", "Al", "Al", "N", "N", "N", "N", "N", "N", "N", "Al", "Al", "Al", "Al", "Al", "Al", "Al", "N", "N", "N", "N", "N", "N", "N", "Al", "Al", "Al", "Al", "Al", "Al", "Al", "N", "N", "N", "N", "N", "N", "N", "Al", "Al", "Al", "Al", "Al", "Al", "Al", "N", "N", "N", "N", "N", "N", "N", "Au", "Au", "Au", "Au", "Au", "Au", "Au", "Au", "Au", "Au", "Au", "Au", "Au", "Au", "Au", "Au", "Au", "Au", "Au", "Au", "Au", "Au", "Au", "Au", "Au", "Au", "Au", "Au", "Au"], "cartesian_positions_angstrom": [[5.09, 5.233, -15.331], [-0.766, 2.871, -15.242], [-3.636, 1.321, -15.091], [-3.264, 4.29, -15.076], [-6.202, 3.646, -15.094], [-0.481, 5.99, -15.043], [2.247, 3.819, -15.042], [-1.365, 7.846, -12.774], [3.686, 5.14, -12.756], [-4.844, 2.481, -12.776], [-2.116, 2.442, -12.752], [0.608, 2.475, -12.717], [0.971, 5.167, -12.716], [-1.749, 5.138, -12.624], [-4.454, 5.147, -12.602], [-3.107, 5.373, -10.295], [1.554, 2.687, -10.294], [-0.01, 5.374, -10.299], [-1.557, 2.695, -10.278], [-7.763, 2.696, -10.262], [3.113, 5.381, -10.274], [-4.66, 2.699, -10.257], [-0.004, 3.59, -9.675], [-1.554, 6.283, -9.667], [1.553, 6.279, -9.683], [-1.548, 0.905, -9.668], [3.102, 3.594, -9.667], [-3.108, 3.589, -9.662], [-6.211, 3.593, -9.665], [-0.0, 3.589, -7.763], [-1.554, 6.278, -7.758], [3.105, 3.589, -7.758], [1.551, 6.277, -7.764], [-1.553, 0.901, -7.758], [-3.106, 3.59, -7.756], [-6.213, 3.591, -7.756], [0.0, 5.382, -7.18], [3.104, 5.384, -7.18], [-1.554, 8.072, -7.177], [-1.553, 2.694, -7.177], [-4.66, 2.69, -7.18], [-3.107, 5.383, -7.176], [1.552, 2.694, -7.176], [-4.659, 2.69, -5.269], [-3.106, 5.381, -5.268], [-1.553, 2.692, -5.268], [-0.0, 5.38, -5.27], [-0.001, 0.001, -5.268], [1.552, 2.691, -5.268], [3.105, 5.382, -5.27], [-6.212, 3.587, -4.691], [3.105, 3.588, -4.69], [-3.106, 3.588, -4.69], [-1.553, 6.278, -4.69], [-1.554, 0.898, -4.69], [0.0, 3.588, -4.689], [1.552, 6.277, -4.69], [-6.212, 3.586, -2.781], [3.106, 3.586, -2.781], [-3.106, 3.586, -2.781], [-1.553, 6.276, -2.781], [-1.553, 0.897, -2.781], [0.0, 3.586, -2.781], [1.553, 6.276, -2.781], [-4.659, 2.69, -2.193], [-3.106, 5.38, -2.193], [-1.553, 2.69, -2.193], [0.0, 5.38, -2.193], [0.0, 0.0, -2.193], [1.553, 2.69, -2.193], [3.106, 5.38, -2.193], [-4.659, 2.69, -0.294], [-3.106, 5.38, -0.294], [-1.553, 2.69, -0.294], [0.0, 5.38, -0.294], [0.0, 0.0, -0.294], [1.553, 2.69, -0.294], [3.106, 5.38, -0.294], [-6.212, 3.586, 0.294], [3.106, 3.586, 0.294], [-3.106, 3.586, 0.294], [-1.553, 6.276, 0.294], [-1.553, 0.897, 0.294], [0.0, 3.586, 0.294], [1.553, 6.276, 0.294], [-6.212, 3.586, 2.193], [3.106, 3.586, 2.193], [-3.106, 3.586, 2.193], [-1.553, 6.276, 2.193], [-1.553, 0.897, 2.193], [0.0, 3.586, 2.193], [1.553, 6.276, 2.193], [-4.659, 2.69, 2.781], [-3.106, 5.38, 2.781], [-1.553, 2.69, 2.781], [0.0, 5.38, 2.781], [0.0, 0.0, 2.781], [1.553, 2.69, 2.781], [3.106, 5.38, 2.781], [-4.658, 2.69, 4.695], [-3.105, 5.379, 4.691], [-1.552, 2.69, 4.693], [0.0, 5.379, 4.692], [0.0, -0.0, 4.695], [1.554, 2.689, 4.692], [3.106, 5.379, 4.694], [-6.211, 3.587, 5.267], [3.107, 3.585, 5.266], [-3.104, 3.587, 5.266], [-1.553, 6.274, 5.266], [-1.553, 0.897, 5.266], [0.002, 3.586, 5.266], [1.553, 6.275, 5.266], [3.107, 3.585, 7.18], [-1.554, 6.273, 7.18], [0.003, 3.587, 7.18], [-3.102, 3.589, 7.18], [1.552, 6.273, 7.181], [-1.553, 0.897, 7.181], [-6.21, 3.588, 7.183], [-4.653, 2.689, 7.742], [-1.552, 8.066, 7.744], [3.106, 5.376, 7.749], [-1.549, 2.692, 7.751], [-0.003, 5.377, 7.758], [1.554, 2.693, 7.759], [-3.107, 5.381, 7.761], [-4.65, 2.69, 9.658], [-1.55, 8.066, 9.661], [3.106, 5.375, 9.669], [-1.548, 2.694, 9.672], [-0.005, 5.378, 9.683], [1.556, 2.694, 9.686], [-3.109, 5.382, 9.689], [-1.55, 0.896, 10.153], [-6.204, 3.583, 10.148], [1.552, 6.277, 10.163], [-3.1, 3.586, 10.182], [-1.556, 6.279, 10.195], [0.002, 3.587, 10.206], [3.105, 3.589, 10.211], [-1.54, 0.913, 12.288], [-6.196, 3.513, 12.282], [1.573, 6.263, 12.307], [-3.139, 3.587, 12.337], [-1.536, 6.301, 12.359], [-0.037, 3.539, 12.374], [3.111, 3.653, 12.39], [1.4, 2.291, 14.587], [4.497, 4.972, 14.689], [-4.055, 2.28, 14.679], [-0.56, 7.675, 14.695], [-1.316, 2.313, 14.662], [1.794, 4.95, 14.709], [-3.645, 4.967, 14.693], [-0.921, 4.985, 14.729], [-2.318, 4.421, 17.143], [0.263, 3.226, 16.98], [0.604, 6.129, 17.001], [-5.367, 3.605, 16.949], [3.157, 3.751, 16.96], [-2.627, 1.384, 16.971], [5.837, 4.854, 17.21], [-0.456, 4.707, 19.292], [1.922, 2.529, 19.219], [2.361, 5.443, 19.123], [-3.558, 3.012, 19.156], [-3.098, 6.119, 19.332], [-0.832, 1.638, 19.041], [-6.344, 2.242, 19.319]]}}, {"contact_face": "(111)", "contact_strains_percent": [6.5, 6.5], "area_angstrom2": 25.1, "formula": "Al27Au16N27", "electron_barrier_eV": 4.66, "hole_barrier_eV": 0.94, "interface_energy_J_per_m2": 1.88, "rough_electron_barrier_at_the_opposite_face_eV": 2.34, "k_mesh": [6, 6, 1], "largest_force_eV_per_angstrom": 0.107, "relaxation_settled": true, "thickest_mixed_layer_angstrom": 0.0, "contact_atoms": 16, "contact_atoms_over_3.6_angstrom_from_the_semiconductors": 9, "structure_from_the_learned_potential": {"lattice_angstrom": [[4.659, 2.69, 0.0], [-4.659, 2.69, 0.0], [3.088, -0.022, 34.316]], "species": ["Au", "Au", "Au", "Au", "Al", "Al", "Al", "N", "N", "N", "Al", "Al", "Al", "N", "N", "N", "Al", "Al", "Al", "N", "N", "N", "Al", "Al", "Al", "N", "N", "N", "Al", "Al", "Al", "N", "N", "N", "Al", "Al", "Al", "N", "N", "N", "Al", "Al", "Al", "N", "N", "N", "Al", "Al", "Al", "N", "N", "N", "Al", "Al", "Al", "N", "N", "N", "Au", "Au", "Au", "Au", "Au", "Au", "Au", "Au", "Au", "Au", "Au", "Au"], "cartesian_positions_angstrom": [[1.559, 2.691, -12.906], [-0.795, 4.051, -12.636], [-3.101, 2.662, -12.635], [-0.746, 1.362, -12.63], [-1.552, 2.688, -10.273], [4.66, 2.689, -10.273], [1.553, 2.69, -10.24], [1.555, 0.898, -9.667], [3.106, 3.584, -9.668], [0.002, 3.585, -9.667], [1.552, 0.895, -7.737], [-1.552, 0.898, -7.737], [-0.001, 3.587, -7.737], [-0.001, -0.001, -7.178], [-1.553, 2.691, -7.178], [1.554, 2.689, -7.18], [-1.552, 2.69, -5.262], [0.0, -0.0, -5.262], [1.554, 2.689, -5.262], [1.552, 0.896, -4.691], [-1.553, 0.896, -4.691], [0.0, 3.586, -4.691], [1.553, 0.897, -2.781], [-1.553, 0.897, -2.781], [0.0, 3.586, -2.781], [-1.553, 2.69, -2.193], [0.0, 0.0, -2.193], [1.553, 2.69, -2.193], [-1.553, 2.69, -0.294], [0.0, 0.0, -0.294], [1.553, 2.69, -0.294], [1.553, 0.897, 0.294], [-1.553, 0.897, 0.294], [0.0, 3.586, 0.294], [1.553, 0.897, 2.193], [-1.553, 0.897, 2.193], [0.0, 3.586, 2.193], [-1.553, 2.69, 2.781], [0.0, 0.0, 2.781], [1.553, 2.69, 2.781], [-1.551, 2.689, 4.689], [0.001, 0.001, 4.689], [1.553, 2.69, 4.689], [1.555, 0.896, 5.264], [-1.553, 0.895, 5.265], [0.0, 3.587, 5.265], [-1.552, 0.897, 7.177], [1.554, 0.897, 7.177], [0.001, 3.586, 7.177], [0.001, 5.379, 7.746], [1.554, 2.69, 7.747], [-1.552, 2.69, 7.747], [0.002, 5.378, 9.669], [1.555, 2.687, 9.67], [-1.55, 2.687, 9.67], [-3.104, 3.583, 10.166], [3.107, 3.584, 10.166], [0.002, 3.584, 10.166], [1.553, 0.894, 12.341], [3.108, 3.584, 12.341], [0.001, 3.586, 12.341], [-1.548, 2.681, 14.538], [1.557, 2.68, 14.538], [0.004, 5.371, 14.542], [1.562, 4.468, 16.743], [-1.552, 4.469, 16.744], [0.004, 1.787, 16.745], [-3.107, 3.566, 18.969], [3.117, 3.568, 18.969], [0.008, 3.58, 18.969]]}, "structure_relaxed_in_r2scan": {"lattice_angstrom": [[4.659, 2.69, 0.0], [-4.659, 2.69, 0.0], [3.093, -0.034, 34.268]], "species": ["Au", "Au", "Au", "Au", "Al", "Al", "Al", "N", "N", "N", "Al", "Al", "Al", "N", "N", "N", "Al", "Al", "Al", "N", "N", "N", "Al", "Al", "Al", "N", "N", "N", "Al", "Al", "Al", "N", "N", "N", "Al", "Al", "Al", "N", "N", "N", "Al", "Al", "Al", "N", "N", "N", "Al", "Al", "Al", "N", "N", "N", "Al", "Al", "Al", "N", "N", "N", "Au", "Au", "Au", "Au", "Au", "Au", "Au", "Au", "Au", "Au", "Au", "Au"], "cartesian_positions_angstrom": [[1.559, 2.692, -12.974], [-0.795, 4.056, -12.627], [-3.1, 2.663, -12.636], [-0.747, 1.367, -12.621], [-1.554, 2.689, -10.281], [4.661, 2.69, -10.281], [1.553, 2.688, -10.276], [1.554, 0.905, -9.659], [3.099, 3.58, -9.662], [0.008, 3.58, -9.662], [1.554, 0.897, -7.75], [-1.554, 0.894, -7.751], [0.002, 3.584, -7.751], [0.0, -0.001, -7.174], [-1.552, 2.688, -7.174], [1.553, 2.689, -7.169], [-1.553, 2.689, -5.266], [0.0, -0.001, -5.266], [1.553, 2.689, -5.263], [1.553, 0.896, -4.689], [-1.552, 0.896, -4.689], [-0.0, 3.586, -4.689], [1.553, 0.897, -2.781], [-1.553, 0.897, -2.781], [0.0, 3.586, -2.781], [-1.553, 2.69, -2.193], [0.0, 0.0, -2.193], [1.553, 2.69, -2.193], [-1.553, 2.69, -0.294], [0.0, 0.0, -0.294], [1.553, 2.69, -0.294], [1.553, 0.897, 0.294], [-1.553, 0.897, 0.294], [0.0, 3.586, 0.294], [1.553, 0.897, 2.193], [-1.553, 0.897, 2.193], [0.0, 3.586, 2.193], [-1.553, 2.69, 2.781], [0.0, 0.0, 2.781], [1.553, 2.69, 2.781], [-1.552, 2.689, 4.694], [0.0, -0.001, 4.694], [1.553, 2.689, 4.694], [1.553, 0.896, 5.266], [-1.553, 0.896, 5.266], [0.0, 3.586, 5.266], [-1.552, 0.896, 7.18], [1.554, 0.896, 7.18], [0.001, 3.585, 7.181], [0.001, 5.379, 7.751], [1.554, 2.689, 7.752], [-1.552, 2.689, 7.752], [0.001, 5.378, 9.673], [1.554, 2.688, 9.674], [-1.552, 2.688, 9.674], [-3.105, 3.584, 10.18], [3.107, 3.584, 10.18], [0.001, 3.585, 10.18], [1.551, 0.91, 12.342], [3.112, 3.6, 12.342], [0.002, 3.605, 12.341], [-1.548, 2.686, 14.518], [1.554, 2.685, 14.517], [0.002, 5.374, 14.532], [1.57, 4.457, 16.698], [-1.563, 4.457, 16.7], [0.003, 1.795, 16.702], [-3.117, 3.553, 18.895], [3.122, 3.557, 18.894], [0.005, 3.593, 18.894]]}}, {"contact_face": "(311)", "contact_strains_percent": [-0.5, -4.7], "area_angstrom2": 66.8, "formula": "Al72Au47N72", "electron_barrier_eV": 4.49, "hole_barrier_eV": 1.11, "interface_energy_J_per_m2": 2.01, "rough_electron_barrier_at_the_opposite_face_eV": 2.36, "k_mesh": [4, 4, 1], "largest_force_eV_per_angstrom": 0.064, "relaxation_settled": true, "thickest_mixed_layer_angstrom": 0.0, "contact_atoms": 47, "contact_atoms_over_3.6_angstrom_from_the_semiconductors": 30, "structure_from_the_learned_potential": {"lattice_angstrom": [[-3.106, 5.38, 0.0], [-7.765, -8.069, 0.0], [-5.01, -2.149, 35.872]], "species": ["Au", "Au", "Au", "Au", "Au", "Au", "Au", "Au", "Au", "Au", "Au", "Au", "Au", "Au", "Al", "Al", "Al", "Al", "Al", "Al", "Al", "Al", "N", "N", "N", "N", "N", "N", "N", "N", "Al", "Al", "Al", "Al", "Al", "Al", "Al", "Al", "N", "N", "N", "N", "N", "N", "N", "N", "Al", "Al", "Al", "Al", "Al", "Al", "Al", "Al", "N", "N", "N", "N", "N", "N", "N", "N", "Al", "Al", "Al", "Al", "Al", "Al", "Al", "Al", "N", "N", "N", "N", "N", "N", "N", "N", "Al", "Al", "Al", "Al", "Al", "Al", "Al", "Al", "N", "N", "N", "N", "N", "N", "N", "N", "Al", "Al", "Al", "Al", "Al", "Al", "Al", "Al", "N", "N", "N", "N", "N", "N", "N", "N", "Al", "Al", "Al", "Al", "Al", "Al", "Al", "Al", "N", "N", "N", "N", "N", "N", "N", "N", "Al", "Al", "Al", "Al", "Al", "Al", "Al", "Al", "N", "N", "N", "N", "N", "N", "N", "N", "Al", "Al", "Al", "Al", "Al", "Al", "Al", "Al", "N", "N", "N", "N", "N", "N", "N", "N", "Au", "Au", "Au", "Au", "Au", "Au", "Au", "Au", "Au", "Au", "Au", "Au", "Au", "Au", "Au", "Au", "Au", "Au", "Au", "Au", "Au", "Au", "Au", "Au", "Au", "Au", "Au", "Au", "Au", "Au", "Au", "Au", "Au"], "cartesian_positions_angstrom": [[-6.654, -0.198, -15.06], [-5.77, 2.509, -15.038], [-7.533, -2.894, -14.984], [-1.728, -0.167, -14.969], [-8.492, -5.566, -14.937], [-6.413, -5.245, -12.831], [-5.056, -2.866, -12.831], [-7.773, -7.623, -12.775], [-3.701, -0.496, -12.771], [-4.504, 3.436, -12.693], [-2.342, 1.867, -12.667], [-5.912, 1.031, -12.621], [-8.724, -3.808, -12.579], [-7.316, -1.385, -12.571], [-3.117, 0.0, -10.274], [-1.569, 2.703, -10.275], [-4.662, -2.699, -10.27], [-7.782, -2.678, -10.264], [-6.205, -5.386, -10.259], [-6.221, 0.003, -10.252], [-10.858, -2.694, -10.24], [-4.651, 2.687, -10.237], [-1.555, 0.893, -9.691], [-3.111, -1.798, -9.686], [-7.762, -4.486, -9.682], [-6.206, -1.796, -9.671], [-4.665, -4.482, -9.666], [-4.654, 0.895, -9.657], [-3.104, 3.59, -9.645], [-9.32, -1.786, -9.648], [-1.553, 0.896, -7.75], [-3.107, -1.793, -7.749], [-7.764, -4.484, -7.746], [-6.211, -1.795, -7.742], [-4.66, -4.481, -7.741], [-4.658, 0.895, -7.736], [-3.104, 3.587, -7.731], [-9.318, -1.79, -7.733], [-3.102, -0.002, -7.182], [-9.314, -5.383, -7.181], [-4.656, -2.689, -7.18], [-6.213, -0.002, -7.181], [-7.764, -2.693, -7.18], [-4.661, 2.69, -7.179], [-0.002, 0.002, -7.176], [-6.212, -5.376, -7.175], [-7.764, -2.691, -5.264], [-6.212, -0.001, -5.264], [-4.66, 2.689, -5.264], [-6.211, -5.379, -5.262], [-4.657, -2.689, -5.264], [-3.104, -0.001, -5.265], [-9.316, -5.381, -5.264], [-0.0, 0.001, -5.262], [-9.318, -1.794, -4.69], [-4.658, -4.483, -4.69], [-3.105, -1.793, -4.689], [-7.765, -4.484, -4.689], [-6.212, -1.795, -4.69], [-4.659, 0.895, -4.692], [-3.106, 3.585, -4.692], [-1.553, 0.896, -4.689], [-9.318, -1.793, -2.781], [-4.659, -4.483, -2.781], [-3.106, -1.793, -2.781], [-7.765, -4.483, -2.781], [-6.212, -1.793, -2.781], [-4.659, 0.897, -2.781], [-3.106, 3.586, -2.781], [-1.553, 0.897, -2.781], [-7.765, -2.69, -2.193], [-6.212, 0.0, -2.193], [-4.659, 2.69, -2.193], [-6.212, -5.38, -2.193], [-4.659, -2.69, -2.193], [-3.106, 0.0, -2.193], [-9.318, -5.38, -2.193], [0.0, 0.0, -2.193], [-7.765, -2.69, -0.294], [-6.212, 0.0, -0.294], [-4.659, 2.69, -0.294], [-6.212, -5.38, -0.294], [-4.659, -2.69, -0.294], [-3.106, 0.0, -0.294], [-9.318, -5.38, -0.294], [0.0, 0.0, -0.294], [-9.318, -1.793, 0.294], [-4.659, -4.483, 0.294], [-3.106, -1.793, 0.294], [-7.765, -4.483, 0.294], [-6.212, -1.793, 0.294], [-4.659, 0.897, 0.294], [-3.106, 3.586, 0.294], [-1.553, 0.897, 0.294], [-9.318, -1.793, 2.193], [-4.659, -4.483, 2.193], [-3.106, -1.793, 2.193], [-7.765, -4.483, 2.193], [-6.212, -1.793, 2.193], [-4.659, 0.897, 2.193], [-3.106, 3.586, 2.193], [-1.553, 0.897, 2.193], [-7.765, -2.69, 2.781], [-6.212, 0.0, 2.781], [-4.659, 2.69, 2.781], [-6.212, -5.38, 2.781], [-4.659, -2.69, 2.781], [-3.106, 0.0, 2.781], [-9.318, -5.38, 2.781], [0.0, 0.0, 2.781], [-7.764, -2.69, 4.685], [-6.212, 0.0, 4.684], [-4.658, 2.69, 4.685], [-6.211, -5.381, 4.69], [-4.657, -2.69, 4.691], [-3.103, -0.0, 4.69], [-9.316, -5.38, 4.688], [0.0, -0.001, 4.687], [-9.318, -1.797, 5.267], [-4.657, -4.485, 5.267], [-3.103, -1.794, 5.268], [-7.765, -4.482, 5.268], [-6.214, -1.792, 5.263], [-4.66, 0.897, 5.262], [-3.106, 3.585, 5.265], [-1.55, 0.897, 5.271], [-4.66, 0.898, 7.168], [-6.214, -1.789, 7.171], [-3.106, 3.583, 7.173], [-9.316, -1.798, 7.178], [-4.656, -4.486, 7.179], [-7.765, -4.48, 7.18], [-3.102, -1.793, 7.182], [-1.548, 0.897, 7.187], [-4.665, -2.688, 7.73], [-6.214, -5.384, 7.738], [-3.112, 0.006, 7.737], [-9.32, -5.374, 7.751], [-10.864, -2.7, 7.757], [-4.652, 2.684, 7.758], [-7.76, -2.686, 7.759], [-6.205, -0.001, 7.759], [-4.668, -2.686, 9.64], [-6.213, -5.386, 9.652], [-3.117, 0.007, 9.651], [-1.557, 2.694, 9.672], [-10.86, -2.707, 9.685], [-7.756, -2.687, 9.686], [-4.648, 2.677, 9.686], [-6.199, -0.002, 9.689], [-3.109, -1.793, 10.096], [-1.548, 0.889, 10.112], [-4.664, -4.478, 10.116], [-7.758, -4.489, 10.153], [-9.317, -1.791, 10.178], [-6.203, -1.796, 10.204], [-3.106, 3.577, 10.233], [-4.656, 0.892, 10.234], [-3.097, -1.722, 12.221], [-1.574, 0.837, 12.235], [-4.59, -4.36, 12.248], [-7.854, -4.589, 12.298], [-9.151, -1.665, 12.332], [-6.183, -1.86, 12.415], [-3.203, 3.47, 12.448], [-4.698, 0.834, 12.476], [-7.526, -0.483, 14.469], [-3.422, -3.18, 14.451], [-1.46, 2.33, 14.473], [-8.35, -3.11, 14.516], [-2.463, -0.384, 14.485], [-7.7, -7.803, 15.662], [-6.755, -5.11, 15.729], [-3.962, 2.95, 15.464], [-5.811, -2.43, 15.567], [-4.918, 0.243, 15.511], [-8.272, -1.704, 17.047], [-4.241, -4.385, 17.015], [-9.254, -4.386, 17.032], [-3.334, -1.695, 16.969], [-2.445, 1.012, 16.981], [-5.782, -1.007, 18.322], [-4.883, 1.674, 18.301], [-6.71, -3.689, 18.336], [-3.971, 4.351, 18.27], [-7.674, -6.399, 18.3], [-3.314, -0.317, 19.679], [-2.389, 2.385, 19.639], [-4.234, -2.982, 19.718], [-9.215, -2.968, 19.66], [-8.271, -0.27, 19.695]]}, "structure_relaxed_in_r2scan": {"lattice_angstrom": [[-3.106, 5.38, 0.0], [-7.765, -8.069, 0.0], [-4.997, -2.21, 35.78]], "species": ["Au", "Au", "Au", "Au", "Au", "Au", "Au", "Au", "Au", "Au", "Au", "Au", "Au", "Au", "Al", "Al", "Al", "Al", "Al", "Al", "Al", "Al", "N", "N", "N", "N", "N", "N", "N", "N", "Al", "Al", "Al", "Al", "Al", "Al", "Al", "Al", "N", "N", "N", "N", "N", "N", "N", "N", "Al", "Al", "Al", "Al", "Al", "Al", "Al", "Al", "N", "N", "N", "N", "N", "N", "N", "N", "Al", "Al", "Al", "Al", "Al", "Al", "Al", "Al", "N", "N", "N", "N", "N", "N", "N", "N", "Al", "Al", "Al", "Al", "Al", "Al", "Al", "Al", "N", "N", "N", "N", "N", "N", "N", "N", "Al", "Al", "Al", "Al", "Al", "Al", "Al", "Al", "N", "N", "N", "N", "N", "N", "N", "N", "Al", "Al", "Al", "Al", "Al", "Al", "Al", "Al", "N", "N", "N", "N", "N", "N", "N", "N", "Al", "Al", "Al", "Al", "Al", "Al", "Al", "Al", "N", "N", "N", "N", "N", "N", "N", "N", "Al", "Al", "Al", "Al", "Al", "Al", "Al", "Al", "N", "N", "N", "N", "N", "N", "N", "N", "Au", "Au", "Au", "Au", "Au", "Au", "Au", "Au", "Au", "Au", "Au", "Au", "Au", "Au", "Au", "Au", "Au", "Au", "Au", "Au", "Au", "Au", "Au", "Au", "Au", "Au", "Au", "Au", "Au", "Au", "Au", "Au", "Au"], "cartesian_positions_angstrom": [[-6.693, -0.197, -15.067], [-5.827, 2.514, -15.028], [-7.524, -2.904, -14.966], [-1.751, -0.174, -14.951], [-8.473, -5.584, -14.919], [-6.464, -5.238, -12.787], [-5.093, -2.854, -12.791], [-7.827, -7.634, -12.744], [-3.723, -0.491, -12.736], [-4.554, 3.413, -12.682], [-2.366, 1.873, -12.643], [-5.959, 1.013, -12.623], [-8.762, -3.802, -12.559], [-7.365, -1.383, -12.562], [-3.109, 0.006, -10.278], [-1.561, 2.706, -10.283], [-4.655, -2.695, -10.269], [-7.775, -2.678, -10.277], [-6.197, -5.386, -10.255], [-6.214, 0.002, -10.268], [-10.853, -2.693, -10.245], [-4.648, 2.688, -10.25], [-1.548, 0.895, -9.682], [-3.106, -1.796, -9.68], [-7.752, -4.486, -9.674], [-6.2, -1.796, -9.666], [-4.658, -4.482, -9.663], [-4.65, 0.897, -9.657], [-3.101, 3.592, -9.646], [-9.316, -1.787, -9.647], [-1.55, 0.898, -7.758], [-3.104, -1.792, -7.757], [-7.76, -4.483, -7.754], [-6.208, -1.794, -7.751], [-4.656, -4.481, -7.749], [-4.655, 0.895, -7.747], [-3.102, 3.588, -7.742], [-9.314, -1.791, -7.741], [-3.1, -0.0, -7.179], [-9.312, -5.381, -7.177], [-4.654, -2.688, -7.176], [-6.209, -0.001, -7.177], [-7.76, -2.691, -7.176], [-4.658, 2.69, -7.177], [0.001, 0.003, -7.174], [-6.208, -5.376, -7.172], [-7.763, -2.69, -5.265], [-6.211, -0.0, -5.266], [-4.659, 2.69, -5.265], [-6.21, -5.378, -5.263], [-4.656, -2.689, -5.265], [-3.103, -0.0, -5.266], [-9.315, -5.38, -5.266], [0.0, 0.001, -5.264], [-9.317, -1.793, -4.691], [-4.658, -4.482, -4.69], [-3.105, -1.793, -4.69], [-7.764, -4.483, -4.689], [-6.211, -1.794, -4.69], [-4.658, 0.896, -4.692], [-3.105, 3.586, -4.692], [-1.553, 0.897, -4.689], [-9.318, -1.793, -2.781], [-4.659, -4.483, -2.781], [-3.106, -1.793, -2.781], [-7.765, -4.483, -2.781], [-6.212, -1.793, -2.781], [-4.659, 0.897, -2.781], [-3.106, 3.586, -2.781], [-1.553, 0.897, -2.781], [-7.765, -2.69, -2.193], [-6.212, 0.0, -2.193], [-4.659, 2.69, -2.193], [-6.212, -5.38, -2.193], [-4.659, -2.69, -2.193], [-3.106, 0.0, -2.193], [-9.318, -5.38, -2.193], [0.0, 0.0, -2.193], [-7.765, -2.69, -0.294], [-6.212, 0.0, -0.294], [-4.659, 2.69, -0.294], [-6.212, -5.38, -0.294], [-4.659, -2.69, -0.294], [-3.106, 0.0, -0.294], [-9.318, -5.38, -0.294], [0.0, 0.0, -0.294], [-9.318, -1.793, 0.294], [-4.659, -4.483, 0.294], [-3.106, -1.793, 0.294], [-7.765, -4.483, 0.294], [-6.212, -1.793, 0.294], [-4.659, 0.897, 0.294], [-3.106, 3.586, 0.294], [-1.553, 0.897, 0.294], [-9.318, -1.793, 2.193], [-4.659, -4.483, 2.193], [-3.106, -1.793, 2.193], [-7.765, -4.483, 2.193], [-6.212, -1.793, 2.193], [-4.659, 0.897, 2.193], [-3.106, 3.586, 2.193], [-1.553, 0.897, 2.193], [-7.765, -2.69, 2.781], [-6.212, 0.0, 2.781], [-4.659, 2.69, 2.781], [-6.212, -5.38, 2.781], [-4.659, -2.69, 2.781], [-3.106, 0.0, 2.781], [-9.318, -5.38, 2.781], [0.0, 0.0, 2.781], [-7.764, -2.689, 4.686], [-6.212, 0.001, 4.685], [-4.66, 2.691, 4.687], [-6.211, -5.379, 4.691], [-4.657, -2.689, 4.692], [-3.104, 0.001, 4.692], [-9.316, -5.38, 4.689], [0.0, -0.0, 4.689], [-9.317, -1.795, 5.267], [-4.657, -4.484, 5.269], [-3.103, -1.793, 5.272], [-7.765, -4.481, 5.268], [-6.214, -1.791, 5.264], [-4.661, 0.898, 5.265], [-3.107, 3.585, 5.266], [-1.55, 0.897, 5.273], [-4.661, 0.9, 7.171], [-6.214, -1.787, 7.171], [-3.106, 3.582, 7.172], [-9.316, -1.798, 7.175], [-4.656, -4.484, 7.18], [-7.765, -4.478, 7.178], [-3.102, -1.791, 7.185], [-1.548, 0.898, 7.186], [-4.665, -2.686, 7.737], [-6.213, -5.383, 7.741], [-3.111, 0.01, 7.746], [-9.318, -5.372, 7.757], [-10.863, -2.699, 7.758], [-4.652, 2.686, 7.767], [-7.759, -2.684, 7.764], [-6.204, 0.001, 7.768], [-4.674, -2.68, 9.644], [-6.216, -5.384, 9.65], [-3.122, 0.015, 9.657], [-1.56, 2.7, 9.675], [-10.861, -2.708, 9.678], [-7.758, -2.68, 9.687], [-4.648, 2.681, 9.695], [-6.2, 0.001, 9.698], [-3.113, -1.789, 10.11], [-1.547, 0.893, 10.123], [-4.668, -4.476, 10.13], [-7.759, -4.483, 10.165], [-9.322, -1.789, 10.186], [-6.208, -1.791, 10.225], [-3.106, 3.581, 10.247], [-4.659, 0.897, 10.255], [-3.117, -1.672, 12.215], [-1.477, 0.826, 12.23], [-4.644, -4.348, 12.245], [-7.795, -4.559, 12.298], [-9.216, -1.686, 12.334], [-6.202, -1.853, 12.426], [-3.177, 3.475, 12.454], [-4.71, 0.861, 12.485], [-7.534, -0.45, 14.457], [-3.421, -3.15, 14.42], [-1.4, 2.334, 14.45], [-8.365, -3.085, 14.505], [-2.44, -0.349, 14.465], [-7.704, -7.807, 15.611], [-6.755, -5.083, 15.693], [-3.941, 2.935, 15.281], [-5.818, -2.415, 15.477], [-4.923, 0.244, 15.423], [-8.27, -1.703, 17.024], [-4.242, -4.384, 16.975], [-9.269, -4.383, 16.988], [-3.34, -1.7, 16.903], [-2.477, 1.025, 16.932], [-5.781, -1.046, 18.274], [-4.908, 1.649, 18.248], [-6.695, -3.727, 18.294], [-3.981, 4.324, 18.18], [-7.668, -6.427, 18.229], [-3.307, -0.369, 19.59], [-2.39, 2.346, 19.54], [-4.226, -3.023, 19.711], [-9.219, -2.995, 19.602], [-8.271, -0.299, 19.692]]}}, {"contact_face": "(111)", "contact_strains_percent": [-6.1, -6.1], "area_angstrom2": 58.5, "formula": "Al63Au52N63", "electron_barrier_eV": 4.74, "hole_barrier_eV": 0.87, "interface_energy_J_per_m2": 1.39, "rough_electron_barrier_at_the_opposite_face_eV": 2.22, "k_mesh": [4, 4, 1], "largest_force_eV_per_angstrom": 0.035, "relaxation_settled": true, "thickest_mixed_layer_angstrom": 0.0, "contact_atoms": 52, "contact_atoms_over_3.6_angstrom_from_the_semiconductors": 36, "structure_from_the_learned_potential": {"lattice_angstrom": [[6.212, 5.38, 0.0], [-7.765, 2.69, 0.0], [-3.166, -1.824, 38.267]], "species": ["Au", "Au", "Au", "Au", "Au", "Au", "Au", "Au", "Au", "Au", "Au", "Au", "Au", "Au", "Au", "Au", "Au", "Au", "Al", "Al", "Al", "Al", "Al", "Al", "Al", "N", "N", "N", "N", "N", "N", "N", "Al", "Al", "Al", "Al", "Al", "Al", "Al", "N", "N", "N", "N", "N", "N", "N", "Al", "Al", "Al", "Al", "Al", "Al", "Al", "N", "N", "N", "N", "N", "N", "N", "Al", "Al", "Al", "Al", "Al", "Al", "Al", "N", "N", "N", "N", "N", "N", "N", "Al", "Al", "Al", "Al", "Al", "Al", "Al", "N", "N", "N", "N", "N", "N", "N", "Al", "Al", "Al", "Al", "Al", "Al", "Al", "N", "N", "N", "N", "N", "N", "N", "Al", "Al", "Al", "Al", "Al", "Al", "Al", "N", "N", "N", "N", "N", "N", "N", "Al", "Al", "Al", "Al", "Al", "Al", "Al", "N", "N", "N", "N", "N", "N", "N", "Al", "Al", "Al", "Al", "Al", "Al", "Al", "N", "N", "N", "N", "N", "N", "N", "Au", "Au", "Au", "Au", "Au", "Au", "Au", "Au", "Au", "Au", "Au", "Au", "Au", "Au", "Au", "Au", "Au", "Au", "Au", "Au", "Au", "Au", "Au", "Au", "Au", "Au", "Au", "Au", "Au", "Au", "Au", "Au", "Au", "Au"], "cartesian_positions_angstrom": [[-3.041, 4.211, -15.465], [-0.976, 6.012, -15.463], [-0.45, 3.322, -15.466], [4.205, 4.217, -15.427], [-2.525, 1.524, -15.426], [1.618, 5.113, -15.42], [2.139, 2.421, -15.408], [0.064, 0.634, -15.404], [-5.117, 2.42, -15.396], [-1.996, 2.992, -12.8], [-2.57, 5.672, -12.8], [0.038, 4.83, -12.798], [0.563, 2.109, -12.704], [-4.616, 3.903, -12.689], [2.599, 3.915, -12.684], [4.71, 5.659, -12.679], [-0.474, 7.487, -12.683], [2.142, 6.615, -12.668], [3.108, 5.38, -10.297], [-4.662, 2.688, -10.275], [0.005, 0.002, -10.274], [1.557, 2.684, -10.273], [-3.106, 5.375, -10.249], [-0.001, 5.382, -10.242], [-1.548, 2.691, -10.242], [-1.555, 6.279, -9.672], [-3.107, 3.582, -9.672], [0.008, 3.586, -9.672], [3.11, 3.589, -9.673], [1.557, 6.272, -9.671], [-1.554, 0.896, -9.672], [-6.21, 3.586, -9.665], [3.105, 3.588, -7.742], [-1.553, 6.278, -7.74], [1.556, 6.277, -7.741], [-1.554, 0.894, -7.741], [-3.108, 3.585, -7.74], [0.003, 3.585, -7.74], [-6.211, 3.586, -7.74], [-3.106, 5.379, -7.183], [-1.552, 2.689, -7.183], [0.001, 5.38, -7.183], [1.554, 2.69, -7.18], [-4.658, 2.688, -7.179], [-0.0, 0.0, -7.179], [3.107, 5.379, -7.179], [-4.658, 2.689, -5.262], [-3.105, 5.38, -5.263], [-1.552, 2.689, -5.263], [0.001, 5.379, -5.263], [0.001, 0.0, -5.262], [1.555, 2.69, -5.262], [3.107, 5.379, -5.262], [-6.212, 3.586, -4.69], [3.107, 3.586, -4.69], [-3.106, 3.586, -4.692], [-1.552, 6.275, -4.692], [-1.553, 0.896, -4.691], [-0.0, 3.585, -4.692], [1.553, 6.275, -4.69], [-6.212, 3.586, -2.781], [3.106, 3.586, -2.781], [-3.106, 3.586, -2.781], [-1.553, 6.276, -2.781], [-1.553, 0.897, -2.781], [0.0, 3.586, -2.781], [1.553, 6.276, -2.781], [-4.659, 2.69, -2.193], [-3.106, 5.38, -2.193], [-1.553, 2.69, -2.193], [0.0, 5.38, -2.193], [0.0, 0.0, -2.193], [1.553, 2.69, -2.193], [3.106, 5.38, -2.193], [-4.659, 2.69, -0.294], [-3.106, 5.38, -0.294], [-1.553, 2.69, -0.294], [0.0, 5.38, -0.294], [0.0, 0.0, -0.294], [1.553, 2.69, -0.294], [3.106, 5.38, -0.294], [-6.212, 3.586, 0.294], [3.106, 3.586, 0.294], [-3.106, 3.586, 0.294], [-1.553, 6.276, 0.294], [-1.553, 0.897, 0.294], [0.0, 3.586, 0.294], [1.553, 6.276, 0.294], [-6.212, 3.586, 2.193], [3.106, 3.586, 2.193], [-3.106, 3.586, 2.193], [-1.553, 6.276, 2.193], [-1.553, 0.897, 2.193], [0.0, 3.586, 2.193], [1.553, 6.276, 2.193], [-4.659, 2.69, 2.781], [-3.106, 5.38, 2.781], [-1.553, 2.69, 2.781], [0.0, 5.38, 2.781], [0.0, 0.0, 2.781], [1.553, 2.69, 2.781], [3.106, 5.38, 2.781], [-4.658, 2.69, 4.687], [-3.105, 5.38, 4.688], [-1.553, 2.69, 4.688], [0.002, 5.38, 4.688], [0.001, -0.0, 4.688], [1.554, 2.688, 4.689], [3.107, 5.38, 4.688], [-6.211, 3.584, 5.268], [3.106, 3.586, 5.265], [-3.107, 3.587, 5.269], [-1.552, 6.276, 5.265], [-1.552, 0.896, 5.265], [0.001, 3.586, 5.263], [1.555, 6.277, 5.269], [0.001, 3.587, 7.172], [-1.552, 6.278, 7.175], [3.108, 3.586, 7.176], [-1.553, 0.896, 7.175], [-6.21, 3.583, 7.18], [-3.109, 3.588, 7.18], [1.557, 6.279, 7.18], [0.002, 5.381, 7.743], [-1.554, 2.69, 7.744], [1.554, 2.688, 7.743], [6.21, 5.38, 7.752], [3.108, 5.377, 7.752], [-3.104, 5.382, 7.752], [-4.658, 2.69, 7.767], [1.558, 2.684, 9.657], [-1.555, 2.688, 9.657], [0.005, 5.381, 9.657], [6.21, 5.377, 9.674], [-3.101, 5.381, 9.674], [3.11, 5.373, 9.674], [-4.657, 2.688, 9.698], [0.002, 3.584, 10.148], [3.106, 3.579, 10.169], [-1.554, 0.898, 10.17], [-1.545, 6.274, 10.171], [-3.1, 3.588, 10.175], [-6.216, 3.585, 10.176], [1.557, 6.268, 10.175], [0.0, 3.585, 12.288], [-1.638, 1.059, 12.324], [3.004, 3.424, 12.323], [-1.368, 6.262, 12.326], [1.639, 6.105, 12.326], [-6.409, 3.6, 12.327], [-3.001, 3.736, 12.327], [-4.669, 2.687, 14.446], [4.651, 4.482, 14.456], [-2.098, 1.798, 14.918], [2.58, 2.671, 14.917], [0.495, 0.884, 14.929], [-2.603, 4.5, 14.927], [2.077, 5.371, 14.926], [-0.515, 6.286, 14.926], [-0.012, 3.585, 14.957], [-1.538, 7.491, 17.52], [3.643, 5.688, 17.508], [-3.598, 5.698, 17.503], [1.05, 6.597, 17.465], [1.576, 3.904, 17.579], [-5.667, 3.903, 17.471], [-1.019, 4.799, 17.587], [-0.497, 2.104, 17.584], [-3.087, 2.997, 17.48], [4.672, 4.492, 20.169], [2.086, 5.392, 20.182], [2.604, 2.7, 20.182], [-0.505, 6.287, 20.186], [0.013, 3.596, 20.213], [0.533, 0.904, 20.187], [-2.578, 4.493, 20.19], [-2.058, 1.802, 20.185], [-4.646, 2.699, 20.093]]}, "structure_relaxed_in_r2scan": {"lattice_angstrom": [[6.212, 5.38, 0.0], [-7.765, 2.69, 0.0], [-3.533, -1.893, 38.541]], "species": ["Au", "Au", "Au", "Au", "Au", "Au", "Au", "Au", "Au", "Au", "Au", "Au", "Au", "Au", "Au", "Au", "Au", "Au", "Al", "Al", "Al", "Al", "Al", "Al", "Al", "N", "N", "N", "N", "N", "N", "N", "Al", "Al", "Al", "Al", "Al", "Al", "Al", "N", "N", "N", "N", "N", "N", "N", "Al", "Al", "Al", "Al", "Al", "Al", "Al", "N", "N", "N", "N", "N", "N", "N", "Al", "Al", "Al", "Al", "Al", "Al", "Al", "N", "N", "N", "N", "N", "N", "N", "Al", "Al", "Al", "Al", "Al", "Al", "Al", "N", "N", "N", "N", "N", "N", "N", "Al", "Al", "Al", "Al", "Al", "Al", "Al", "N", "N", "N", "N", "N", "N", "N", "Al", "Al", "Al", "Al", "Al", "Al", "Al", "N", "N", "N", "N", "N", "N", "N", "Al", "Al", "Al", "Al", "Al", "Al", "Al", "N", "N", "N", "N", "N", "N", "N", "Al", "Al", "Al", "Al", "Al", "Al", "Al", "N", "N", "N", "N", "N", "N", "N", "Au", "Au", "Au", "Au", "Au", "Au", "Au", "Au", "Au", "Au", "Au", "Au", "Au", "Au", "Au", "Au", "Au", "Au", "Au", "Au", "Au", "Au", "Au", "Au", "Au", "Au", "Au", "Au", "Au", "Au", "Au", "Au", "Au", "Au"], "cartesian_positions_angstrom": [[-3.092, 4.193, -15.248], [-1.087, 5.976, -16.28], [-0.57, 3.285, -16.268], [4.165, 4.198, -15.252], [-2.565, 1.506, -15.258], [1.448, 5.066, -15.424], [1.965, 2.377, -15.403], [-0.044, 0.596, -16.299], [-5.29, 2.374, -15.381], [-1.91, 3.094, -12.764], [-2.489, 5.773, -12.743], [0.108, 4.948, -12.781], [0.645, 2.232, -12.74], [-4.549, 4.018, -12.574], [2.677, 4.046, -12.607], [4.811, 5.778, -12.736], [-0.409, 7.602, -12.702], [2.207, 6.731, -12.608], [3.087, 5.371, -10.279], [-4.655, 2.686, -10.276], [0.005, -0.015, -10.278], [1.573, 2.676, -10.28], [-3.12, 5.359, -10.249], [0.004, 5.368, -10.234], [-1.554, 2.687, -10.237], [-1.556, 6.263, -9.669], [-3.101, 3.576, -9.638], [0.01, 3.57, -9.67], [3.112, 3.578, -9.635], [1.542, 6.269, -9.639], [-1.556, 0.885, -9.678], [-6.218, 3.576, -9.66], [3.105, 3.582, -7.733], [-1.555, 6.269, -7.747], [1.552, 6.273, -7.735], [-1.555, 0.886, -7.752], [-3.107, 3.58, -7.733], [0.004, 3.576, -7.747], [-6.213, 3.58, -7.749], [-3.104, 5.374, -7.166], [-1.55, 2.68, -7.176], [-0.003, 5.37, -7.175], [1.552, 2.682, -7.169], [-4.662, 2.686, -7.166], [-0.002, -0.008, -7.177], [3.106, 5.376, -7.167], [-4.661, 2.687, -5.259], [-3.105, 5.377, -5.259], [-1.551, 2.685, -5.263], [-0.002, 5.375, -5.262], [-0.001, -0.003, -5.264], [1.552, 2.686, -5.26], [3.107, 5.378, -5.259], [-6.214, 3.583, -4.689], [3.105, 3.583, -4.69], [-3.105, 3.582, -4.691], [-1.552, 6.274, -4.69], [-1.552, 0.894, -4.689], [-0.0, 3.584, -4.69], [1.552, 6.273, -4.69], [-6.212, 3.586, -2.781], [3.106, 3.586, -2.781], [-3.106, 3.586, -2.781], [-1.553, 6.276, -2.781], [-1.553, 0.897, -2.781], [0.0, 3.586, -2.781], [1.553, 6.276, -2.781], [-4.659, 2.69, -2.193], [-3.106, 5.38, -2.193], [-1.553, 2.69, -2.193], [0.0, 5.38, -2.193], [0.0, 0.0, -2.193], [1.553, 2.69, -2.193], [3.106, 5.38, -2.193], [-4.659, 2.69, -0.294], [-3.106, 5.38, -0.294], [-1.553, 2.69, -0.294], [0.0, 5.38, -0.294], [0.0, 0.0, -0.294], [1.553, 2.69, -0.294], [3.106, 5.38, -0.294], [-6.212, 3.586, 0.294], [3.106, 3.586, 0.294], [-3.106, 3.586, 0.294], [-1.553, 6.276, 0.294], [-1.553, 0.897, 0.294], [0.0, 3.586, 0.294], [1.553, 6.276, 0.294], [-6.212, 3.586, 2.193], [3.106, 3.586, 2.193], [-3.106, 3.586, 2.193], [-1.553, 6.276, 2.193], [-1.553, 0.897, 2.193], [0.0, 3.586, 2.193], [1.553, 6.276, 2.193], [-4.659, 2.69, 2.781], [-3.106, 5.38, 2.781], [-1.553, 2.69, 2.781], [0.0, 5.38, 2.781], [0.0, 0.0, 2.781], [1.553, 2.69, 2.781], [3.106, 5.38, 2.781], [-4.663, 2.692, 4.691], [-3.11, 5.38, 4.687], [-1.556, 2.691, 4.685], [-0.004, 5.382, 4.685], [-0.004, 0.002, 4.686], [1.549, 2.692, 4.687], [3.102, 5.381, 4.692], [-6.219, 3.59, 5.258], [3.102, 3.585, 5.261], [-3.107, 3.588, 5.259], [-1.557, 6.278, 5.256], [-1.555, 0.9, 5.258], [-0.004, 3.589, 5.256], [1.546, 6.278, 5.261], [-0.01, 3.592, 7.162], [-1.56, 6.276, 7.163], [3.1, 3.588, 7.172], [-1.554, 0.901, 7.167], [-6.225, 3.593, 7.167], [-3.106, 3.592, 7.168], [1.539, 6.28, 7.173], [-0.016, 5.377, 7.747], [-1.554, 2.693, 7.746], [1.537, 2.698, 7.738], [6.205, 5.373, 7.742], [3.102, 5.387, 7.717], [-3.108, 5.384, 7.744], [-4.667, 2.704, 7.719], [1.529, 2.704, 9.656], [-1.552, 2.697, 9.67], [-0.023, 5.377, 9.672], [6.201, 5.366, 9.662], [-3.108, 5.384, 9.665], [3.099, 5.392, 9.623], [-4.67, 2.709, 9.626], [-0.012, 3.594, 10.229], [3.094, 3.598, 10.112], [-1.556, 0.897, 10.148], [-1.564, 6.275, 10.226], [-3.115, 3.586, 10.151], [-6.232, 3.594, 10.136], [1.539, 6.289, 10.082], [0.004, 3.607, 12.437], [-1.55, 0.864, 12.284], [3.091, 3.697, 12.226], [-1.563, 6.198, 12.422], [1.477, 6.445, 12.184], [-6.3, 3.666, 12.265], [-3.06, 3.537, 12.292], [-5.093, 2.55, 14.469], [4.38, 4.456, 14.53], [-2.435, 1.752, 14.68], [2.094, 2.528, 14.472], [0.131, 0.806, 15.479], [-2.991, 4.456, 14.8], [1.677, 5.206, 14.524], [-0.876, 6.191, 15.273], [-0.404, 3.499, 15.302], [-1.019, 7.544, 18.186], [4.156, 5.751, 17.334], [-3.077, 5.761, 17.37], [1.465, 6.624, 17.034], [1.995, 3.93, 17.042], [-5.245, 3.934, 17.034], [-0.499, 4.857, 18.158], [0.013, 2.169, 18.196], [-2.564, 3.058, 17.401], [4.775, 4.483, 20.305], [2.183, 5.379, 19.548], [2.691, 2.686, 19.553], [-0.319, 6.294, 20.726], [0.194, 3.607, 20.729], [0.709, 0.914, 20.738], [-2.474, 4.487, 20.314], [-1.961, 1.794, 20.327], [-4.558, 2.687, 19.562]]}}], "notes_on_the_results": {"notes": ["in cell 4 the thin contact has sheared, changed its structure or lost its order, as most atoms in its middle have left its crystal's sites, and the interface energy includes what that gained"]}, "run_times": ["structure search with the learned potential PET-MAD, 4 runs (70 to 191 atoms): 391 to 917 s each on 16 vCPUs (AMD EPYC).", "r²SCAN relaxation in our DFT code, 4 runs (70 to 191 atoms): 79 to 586 s each on 16 vCPUs (AMD EPYC, Intel Xeon).", "r²SCAN single point in our DFT code (170 atoms): 507 s on 16 vCPUs (AMD EPYC).", "r²SCAN single point in our DFT code, 3 runs (70 to 191 atoms): 62 to 496 s each on 16 vCPUs (AMD EPYC, Intel Xeon)."]}